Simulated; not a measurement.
{"formula": "Cu3Sn", "space_group": "P6_3/mmc", "property": "dilute substitutional solute", "of": {"solute": "Ge"}, "method": {"name": "r²SCAN supercell, relaxed in a fixed cell and corrected for its strain", "program": "dft", "known_error": "In pure non-magnetic metals, plain r²SCAN missed 22 measured heats of solution by 0.13 eV on average and up to 0.5, 32 changes of volume by 0.6 Å³ and up to 3.8, with transition metals' the worst, and 18 bindings with a vacancy by 0.07 eV and up to 0.2, and all three heats at saturation were 0.3 to 0.7 eV too high; no compound was checked."}, "notes": ["One atom of Ge took the place of one of Sn or Cu in a supercell of 48 atoms that repeats every 9.5 Å, and the atoms were relaxed in the fixed cell. Each of two unlike sites was calculated.", "The values leave out spin–orbit coupling.", "The remaining notes are on the crystal's structure and ground state.", "r²SCAN puts grey tin, the reference for Sn, about 0.1 eV per atom too far below white tin, the metal (against the real difference in Mehl et al., arXiv:2010.07168). So a metal's formation energy can be about 0.1 eV too high for each Sn atom, as our fit to measured intermetallics also finds, with a wide scatter. That changes its energy above the hull only where elemental Sn is a competing phase."], "structure": {"cell": {"a": 5.512, "c": 4.27}, "sites": [["Cu", "6h", 0.8446, 0.6892, 0.25], ["Sn", "2c", "1/3", "2/3", 0.25]], "relaxed_in": "r²SCAN", "starting_structure": "a calculated one from the Materials Project"}, "values": {"replaces": "Sn", "heat_of_solution_from_its_element_eV": 0.13, "chemical_potential_of_the_replaced_atom_for_that_heat_from_its_element_eV": 0.0, "heat_of_solution_at_saturation_eV": 0.13, "change_of_volume_Å3_per_solute_atom": -6.1}, "ground_state": {"method": "r²SCAN", "program": "dft", "energy_above_hull_meV_per_atom": 26, "magnetic_order": "none"}, "notes_on_the_results": {"notes": ["Its heat of solution on Sn is 0.13 eV, counted from Ge (space group Fd-3m). By these energies the host lies above a mixture of other phases, and so can't grow in equilibrium. The conditions that those would set stand in for its growth, with a chemical potential, counted from the element at 0 K, of 0.00 eV for Sn. The heat would be 1.13 eV on Cu. None of the compounds of Ge that were calculated would form first in that growth, so the heat at saturation is the same. The higher the heat at saturation, the less dissolves. The host lies 26 meV per atom above its competing phases of other formulas, and is taken as level with them for the chemical potentials, which is a convention: setting them by the host and some of those phases could move a heat by many times that much.", "With the Ge on Sn, relaxing moves the nearest atoms: 12 Cu by 0.09 Å inwards. The Ge stays on the site, and as nearest neighbours has 12 Cu at 2.63 to 2.68 Å. By the cell's stress and the host's bulk modulus, each atom of Ge would shrink the crystal by 6.1 Å³, or 43% of a mean atom's volume. For the fixed cell's strain, 0.01 eV has been taken off its energy there. This state has no moments, and no run started with one on the solute.", "On Cu the Ge would change the volume by +7.9 Å³, and has 8 Cu at 2.44 to 3.32 Å and 4 Sn at 2.92 to 3.00 Å.", "No site between the atoms was calculated. Each cell was relaxed again after the Ge had been pushed 0.3 Å off its place, so that no symmetry could hold it. That gained no more than 0.02 eV. A lower form may still have been missed. Zero-point motion and the entropy of vibrations are left out."]}, "run_times": {"this_property": ["Choice of a supercell: 2 s on 16 vCPUs (Intel Xeon).", "r²SCAN single point, 3 runs (8 atoms, 1,296 k-points): 19 to 21 s each on 4 vCPUs (AMD EPYC), summing to 59 s.", "r²SCAN single point, 4 runs (48 atoms): from 40 s (3×3×3 k-mesh, spin-polarised) to 4.3 min (6×6×6 k-mesh) on 16 vCPUs (AMD EPYC), summing to 8.1 min.", "r²SCAN relaxation in a fixed cell, 6 runs (48 atoms, 3×3×3 k-mesh): from 33 s (4 steps) to 96 s (5 steps) on 16 vCPUs (AMD EPYC), summing to 6.7 min.", "Together these used 4.0 vCPU-hours.", "Its runs, timed or not, include those on the perfect crystal, but not any shared ones behind its elements' energies and its competing phases."]}}